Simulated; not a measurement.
{"material": "MgCl₂ on HfS₂, parallel", "series": ["One layer on HfS₂, parallel, on a common lattice: the upper layer changes", "MgCl₂ on one layer, parallel, on a common lattice: the lower layer changes"], "method": "Plane-wave PAW DFT in VASP, with static nuclei and a dipole correction, for a free-standing stack. It's relaxed in r²SCAN+rVV10 at 380 eV and 12×12 k-points, and again in each of rev-vdW-DF2, optB86b-vdW and LDA, on that method's own lattice. The layers are strained to one lattice, at which their tensions cancel, so there is no moiré. HSE06-D3(BJ) gives single points on the r²SCAN+rVV10 structures, at 350 eV and 9×9 k-points. Levels are generalised Kohn–Sham ones, on the mesh and the lines of symmetry, or for HSE06 on its mesh and at the main method's edges and valleys. Spin–orbit coupling is left out unless it's named, and starts with spin were tried in r²SCAN+rVV10. Each layer's type of structure is assumed, and it may never have been made in that form. The whole upper layer is shifted along the cell's long diagonal, and at each shift only its mean place in the plane is held. Each stacking keeps its symmetry, which in the hollows is threefold. Barriers and stresses are read from a Fourier series through those energies and slopes. Real bilayers switch by moving their walls, so the barrier gives no coercive field. The FFT grids are set by hand, so that compared runs share them, and VASP warns wherever one is under its accurate size.", "definitions": "In the eclipsed stacking the facing anions lie over each other, and the hollow ones are a third and two thirds of the cell's long diagonal from it. A stacking's letters are its planes' sites from the bottom, with capitals for the anions and a space between layers. Two layers are parallel if the sites run the same way from the first plane of each to its second. The binding energy is against the layers alone on the same lattice, per area of one interface, and a spacing is between the facing planes of atoms. The potential's step is the electrostatic potential in the vacuum above less that below, and so is positive where the dipole points up. An electron's vacuum level is that much higher below than above. The polarisation is the dipole per area, which is ε₀ times the step. The moved electrons are those that cross the middle of a gap as the layers are put together.", "known_errors": ["Against measurements, r²SCAN+rVV10's mean absolute error, as a share of their mean, is 16% for the steps of BN's and four dichalcogenides' parallel stacks of 2 to 6 layers (chiefly Wang et al., arXiv:2108.07659, and Cao et al., arXiv:2407.20303; 14 values, mostly too low; 18% in changes between like cases, with 13 of 16 the right way; mark met); 2.8% for a BN bilayer's steps up to 1.7 GPa (arXiv:2609.30491; 5 values, mostly too high; 13% in changes between like cases, with 10 of 10 the right way; mark met); 6% for the splittings at K between the layers of WSe₂ (2 values; 36% in changes between like cases, with 1 of 1 the right way; mark met); 7% for bilayers' shear modes (10 values, mostly too low; 29% in changes between like cases, with 4 of 4 the right way; mark met); 6% for their breathing modes (7 values, mostly too low; 48% in changes between like cases, with 5 of 5 the right way; mark met); 51% for a shear wall's width in WS₂ (Weston et al., arXiv:1911.12664, who don't define it; 1 value, too high; mark missed); 0.3% for hexagonal layers' lattice constants, against their bulk crystals' (11 values, mostly too high; 2.2% in changes between like cases, with 53 of 53 the right way; mark met); 1.6% for the distances between layers' middles, against their bulk crystals' (13 values, mostly too high; 3.4% in changes between like cases, with 67 of 67 the right way; mark met). The marks are our own, and were set beforehand.", "Barriers and binding energies weren't checked against measurements. In an early sample of these bilayers, the bridge's energy differs from the RPA's by 6% (40 cases, and 30% at worst) in r²SCAN+rVV10, and by 77% (40 cases, mostly above, and 124% at worst) in HSE06-D3(BJ). Neither the RPA nor HSE06-D3(BJ) has its own spacings, on which that energy depends steeply.", "The LDA has no long-range dispersion. Its binding energies in an early sample of bilayers differ from r²SCAN+rVV10's by 34% (144 cases, mostly below, and 50% at worst).", "In an early sample, Quantum ESPRESSO differs from VASP by 7% (47 cases, mostly below, and at worst −9.9 against +1.9 mV) in the step, and 11% (56 cases, mostly below, and 18% at worst) in the bridge's energy. Each such percentage is the sum of the differences' sizes over the sum of the values'. A later case can differ by more than the sample's worst.", "A Janus layer's own step differs between the codes through Quantum ESPRESSO's potentials, which were made for PBE. In one MoSSe layer its step is 11% under VASP's with PseudoDojo's and 5% over with SG15's, while harder potentials move VASP's by under 2%.", "Band edges and gaps weren't checked against measurements. These methods' gaps, HSE06's included, are usually under a free layer's quasiparticle gap."], "layers_from_the_bottom": [{"layer": "HfS₂", "structure": "octahedral (T)", "r²SCAN+rVV10": {"own_lattice_constant_A": 3.627, "strain_percent": -0.14, "size_of_its_own_step_V": 0.0}}, {"layer": "MgCl₂", "structure": "octahedral (T)", "r²SCAN+rVV10": {"own_lattice_constant_A": 3.613, "strain_percent": 0.26, "size_of_its_own_step_V": 0.0}}], "symmetry": "The two hollow stackings aren't related by symmetry, so they can differ in energy, and their dipoles needn't be opposite.", "lattice_constant_A": {"r²SCAN+rVV10": 3.622, "rev-vdW-DF2": 3.622, "optB86b-vdW": 3.617, "LDA": 3.563}, "binding_energy_in_the_lower_hollow_meV_per_A2": {"r²SCAN+rVV10": 13.35, "LDA": 8.38}, "stackings": {"first hollow": {"sites": "AbC AbC", "spacing_A": {"r²SCAN+rVV10": 3.099, "rev-vdW-DF2": 3.048, "optB86b-vdW": 3.056, "LDA": 2.923}, "potential's_step_mV": {"r²SCAN+rVV10": 89.6, "rev-vdW-DF2": 101.3, "optB86b-vdW": 100.9, "LDA": 125.7, "HSE06-D3(BJ)": 67.5}, "upward_force_left_on_the_upper_layer_eV_per_A_per_cell": {"HSE06-D3(BJ)": -0.058}, "electrons_moved_up_1e12_per_cm2": {"r²SCAN+rVV10": [-2.15]}, "shear_mode_of_rigid_layers_per_cm": {"r²SCAN+rVV10": 18.7, "rev-vdW-DF2": 19.0, "optB86b-vdW": 18.9, "LDA": 19.8}, "breathing_mode_of_rigid_layers_per_cm": {"r²SCAN+rVV10": 37.8, "rev-vdW-DF2": 38.8, "optB86b-vdW": 38.7, "LDA": 39.5}, "gap_eV": {"r²SCAN+rVV10": 1.597, "rev-vdW-DF2": 1.198, "rev-vdW-DF2 with spin–orbit coupling": 1.119, "optB86b-vdW": 1.194, "LDA": 0.956, "HSE06": 2.073}, "valence_and_conduction_edges_against_the_vacuum_above_eV": {"r²SCAN+rVV10": [-6.627, -5.031], "rev-vdW-DF2": [-6.432, -5.234], "rev-vdW-DF2 with spin–orbit coupling": [-6.358, -5.239], "optB86b-vdW": [-6.392, -5.198], "LDA": [-6.278, -5.322], "HSE06": [-6.944, -4.87]}, "their_places": {"r²SCAN+rVV10": ["Γ, with 100% and 0% on the layers from the bottom", "M, with 100% and 0% on the layers from the bottom"], "rev-vdW-DF2 with spin–orbit coupling": ["Γ, with 100% and 0% on the layers from the bottom", "M, with 100% and 0% on the layers from the bottom"], "HSE06": ["Γ, with 100% and 0% on the layers from the bottom", "M, with 100% and 0% on the layers from the bottom"]}}, "second hollow": {"sites": "AbC BcA", "energy_over_the_first_hollow_meV_per_cell": {"r²SCAN+rVV10": 6.4, "rev-vdW-DF2": 8.96, "optB86b-vdW": 8.64, "LDA": 10.98, "HSE06-D3(BJ)": 9.93}, "spacing_A": {"r²SCAN+rVV10": 3.162, "rev-vdW-DF2": 3.126, "optB86b-vdW": 3.126, "LDA": 3.015}, "potential's_step_mV": {"r²SCAN+rVV10": 56.9, "rev-vdW-DF2": 63.1, "optB86b-vdW": 62.6, "LDA": 67.4, "HSE06-D3(BJ)": 41.4}, "upward_force_left_on_the_upper_layer_eV_per_A_per_cell": {"HSE06-D3(BJ)": -0.057}, "electrons_moved_up_1e12_per_cm2": {"r²SCAN+rVV10": [-1.47]}, "shear_mode_of_rigid_layers_per_cm": {"r²SCAN+rVV10": 15.6, "rev-vdW-DF2": 14.9, "optB86b-vdW": 15.2, "LDA": 14.5}, "breathing_mode_of_rigid_layers_per_cm": {"r²SCAN+rVV10": 37.3, "rev-vdW-DF2": 37.8, "optB86b-vdW": 38.1, "LDA": 37.9}, "gap_eV": {"r²SCAN+rVV10": 1.593, "rev-vdW-DF2": 1.194, "rev-vdW-DF2 with spin–orbit coupling": 1.116, "optB86b-vdW": 1.191, "LDA": 0.951, "HSE06": 2.071}, "valence_and_conduction_edges_against_the_vacuum_above_eV": {"r²SCAN+rVV10": [-6.653, -5.06], "rev-vdW-DF2": [-6.461, -5.267], "rev-vdW-DF2 with spin–orbit coupling": [-6.387, -5.271], "optB86b-vdW": [-6.422, -5.231], "LDA": [-6.324, -5.373], "HSE06": [-6.964, -4.893]}, "their_places": {"r²SCAN+rVV10": ["Γ, with 100% and 0% on the layers from the bottom", "M, with 100% and 0% on the layers from the bottom"], "rev-vdW-DF2 with spin–orbit coupling": ["Γ, with 100% and 0% on the layers from the bottom", "M, with 100% and 0% on the layers from the bottom"], "HSE06": ["Γ, with 100% and 0% on the layers from the bottom", "M, with 100% and 0% on the layers from the bottom"]}}, "bridge": {"sites": "midway between the hollows", "energy_over_the_first_hollow_meV_per_cell": {"r²SCAN+rVV10": 13.88, "LDA": 15.33, "HSE06-D3(BJ)": 18.89}, "spacing_A": {"r²SCAN+rVV10": 3.218, "LDA": 3.067}, "potential's_step_mV": {"r²SCAN+rVV10": 77.0, "LDA": 105.9, "HSE06-D3(BJ)": 58.5}, "upward_force_left_on_the_upper_layer_eV_per_A_per_cell": {"HSE06-D3(BJ)": -0.055}}, "eclipsed": {"sites": "AbC CaB", "energy_over_the_first_hollow_meV_per_cell": {"r²SCAN+rVV10": 55.5, "rev-vdW-DF2": 55.05, "optB86b-vdW": 57.62, "LDA": 46.24, "HSE06-D3(BJ)": 76.6}, "spacing_A": {"r²SCAN+rVV10": 3.664, "rev-vdW-DF2": 3.588, "optB86b-vdW": 3.583, "LDA": 3.515}, "potential's_step_mV": {"r²SCAN+rVV10": 80.2, "rev-vdW-DF2": 103.5, "optB86b-vdW": 104.0, "LDA": 119.3, "HSE06-D3(BJ)": 65.3}, "upward_force_left_on_the_upper_layer_eV_per_A_per_cell": {"HSE06-D3(BJ)": -0.055}}}, "sliding_between_the_hollows": {"change_in_the_step_from_the_first_to_the_second_mV": {"r²SCAN+rVV10": -32.6, "rev-vdW-DF2": -38.2, "optB86b-vdW": -38.3, "LDA": -58.4, "HSE06-D3(BJ)": -26.1}, "half_the_change_in_polarisation_pC_per_m": {"r²SCAN+rVV10": 0.145, "rev-vdW-DF2": 0.169, "optB86b-vdW": 0.17, "LDA": 0.258, "HSE06-D3(BJ)": 0.115}, "methods_agree_on_that_change's_sign": "yes", "methods_agree_on_the_lower_hollow": "yes", "barrier_from_the_lower_hollow_meV_per_cell": {"r²SCAN+rVV10": 14.05, "LDA": 15.92}, "barrier_from_the_lower_hollow_meV_per_A2": {"r²SCAN+rVV10": 1.237, "LDA": 1.448}, "barrier_from_the_higher_hollow_meV_per_cell": {"r²SCAN+rVV10": 7.65, "LDA": 4.94}, "largest_shear_stress_out_of_the_lower_hollow_MPa": {"r²SCAN+rVV10": 278.0, "rev-vdW-DF2": 290.0, "optB86b-vdW": 294.0, "LDA": 316.0}}, "r²SCAN+rVV10_along_the_long_diagonal": {"shift_from_the_eclipsed_stacking_A": [0.0, 1.046, 2.091, 2.614, 3.137, 3.66, 4.182, 5.228], "energy_meV_per_cell": [55.5, 35.37, 0.0, 7.29, 13.88, 11.25, 6.4, 36.17], "spacing_A": [3.664, 3.435, 3.099, 3.162, 3.218, 3.198, 3.162, 3.447], "potential's_step_mV": [80.2, 84.3, 89.6, 86.8, 77.0, 63.6, 56.9, 77.0]}, "r²SCAN+rVV10_structure_in_the_first_hollow": {"cell_A": [[3.1369, -1.8111, 0.0], [3.1369, 1.8111, 0.0], [0.0, 0.0, 23.0]], "fractional_positions": {"S": "0.0000 0.0000 0.3107; 0.6667 0.6667 0.4359", "Hf": "0.3333 0.3333 0.3733", "Cl": "0.0000 0.0000 0.5706; 0.6667 0.6667 0.6893", "Mg": "0.3333 0.3333 0.6299"}}, "run_times": ["r²SCAN+rVV10 relaxation in VASP, 13 runs (3 to 6 atoms): 53 to 547 s each on 8 vCPUs (AMD EPYC, Intel Xeon).", "r²SCAN+rVV10 relaxation in VASP, 8 runs (3 to 6 atoms): 103 to 611 s each on 16 vCPUs (AMD EPYC, Intel Xeon).", "r²SCAN+rVV10 single point and bands in VASP, 2 runs (6 atoms): 176 s each on 16 vCPUs (AMD EPYC, Intel Xeon).", "r²SCAN+rVV10 single points in VASP, 2 runs (6 atoms): 461 to 565 s each on 8 vCPUs (AMD EPYC, Intel Xeon).", "rev-vdW-DF2 relaxation in VASP, 18 runs (3 to 6 atoms): 36 to 619 s each on 8 vCPUs (AMD EPYC, Intel Xeon).", "rev-vdW-DF2 single point and bands in VASP, 2 runs (6 atoms): 81 to 84 s each on 8 vCPUs (AMD EPYC, Intel Xeon).", "rev-vdW-DF2 single point and bands with spin–orbit coupling in VASP, 2 runs (6 atoms): 297 to 391 s each on 16 vCPUs (AMD EPYC).", "rev-vdW-DF2 single points in VASP, 2 runs (6 atoms): 218 to 310 s each on 8 vCPUs (AMD EPYC, Intel Xeon).", "optB86b-vdW relaxation in VASP, 18 runs (3 to 6 atoms): 38 to 520 s each on 8 vCPUs (AMD EPYC, Intel Xeon).", "optB86b-vdW single point and bands in VASP, 2 runs (6 atoms): 111 to 151 s each on 8 vCPUs (AMD EPYC).", "optB86b-vdW single points in VASP, 2 runs (6 atoms): 225 to 340 s each on 8 vCPUs (AMD EPYC).", "LDA relaxation in VASP, 18 runs (3 to 6 atoms): 12 to 402 s each on 8 vCPUs (AMD EPYC, Intel Xeon).", "LDA single point and bands in VASP, 2 runs (6 atoms): 49 to 88 s each on 8 vCPUs (AMD EPYC, Intel Xeon).", "LDA single points in VASP, 2 runs (6 atoms): 126 to 417 s each on 8 vCPUs (AMD EPYC).", "HSE06-D3(BJ) single point in VASP, 4 runs (6 atoms): 618 to 2,248 s each on 32 vCPUs (AMD EPYC, Intel Xeon).", "r²SCAN+rVV10 single points with spin in VASP, 2 runs (6 atoms): 230 to 290 s each on 8 vCPUs (AMD EPYC).", "r²SCAN+rVV10 single points of the layers, together and alone, in VASP, 2 runs (6 atoms): 156 to 204 s each on 8 vCPUs (AMD EPYC)."]}